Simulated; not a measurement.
{"formula": "Sr4NF5", "space_group": "Immm", "property": "electronic permittivity and Born charges", "method": {"name": "HSE06 perturbation theory, with the ions held, on the structure from r²SCAN", "program": "dft", "known_error": "In our tests of HSE06 on 19 crystals without moments, the electronic permittivity was typically 2% from the measured one, and at worst 35% too low."}, "notes": ["The indices and the reflectance, at normal incidence, hold well below the gap and above the vibrations, and the polarisability is by Clausius and Mossotti's relation. A single permittivity is a mean over directions, and the single index and the reflectance follow from the mean electronic permittivity. The principal indices are listed lowest first, and the birefringence is their spread.", "Tensors have x along a and y in the plane of a and b, and a Born tensor is that of the atom at its site's listed position, with a row for each direction of the field. An element's sites are numbered in the structure's order.", "The structure's stability wasn't tested in HSE06.", "The remaining notes are on the crystal's structure and ground state.", "The gap of a halide in r²SCAN is typically 25 to 35% too narrow, by our tests."], "caution": "Some of these results are doubtful; see the notes after them.", "values": {"electronic_permittivity": 2.72, "refractive_index": 1.65, "principal_refractive_indices": [1.607, 1.638, 1.7], "birefringence": 0.092, "reflectance_below_the_gap": 0.06, "electronic_polarisability_Å3_per_formula_unit": 15.9, "electronic_permittivity_tensor": [[2.89, 0, 0], [0, 2.58, 0], [0, 0, 2.68]], "born_charges_e": [{"site": "Sr1", "mean": 2.21, "tensor": [[2.65, 0, 0], [0, 2.18, 0], [0, 0, 1.8]]}, {"site": "Sr2", "mean": 2.31, "tensor": [[2.26, 0, 0], [0, 2.1, 0], [0, 0, 2.56]]}, {"site": "N", "mean": -2.61, "tensor": [[-3.34, 0, 0], [0, -2.09, 0], [0, 0, -2.39]]}, {"site": "F1", "mean": -1.45, "tensor": [[-1.74, 0, 0], [0, -1.9, 0], [0, 0, -0.71]]}, {"site": "F2", "mean": -1.25, "tensor": [[-1.19, 0, 0], [0, -1.14, 0.27], [0, 0.41, -1.41]]}]}, "structure": {"cell": {"a": 3.83, "b": 6.911, "c": 13.819}, "sites": [["Sr", "4g", 0, 0.2524, 0], ["Sr", "4i", 0, 0, 0.3065], ["N", "2c", 0.5, 0.5, 0], ["F", "2b", 0, 0.5, 0.5], ["F", "8l", 0, 0.2699, 0.1772]], "relaxed_in": "r²SCAN", "starting_structure": "a calculated one from the Alexandria database"}, "ground_state": {"method": "r²SCAN", "program": "dft", "energy_above_hull_meV_per_atom": 54, "magnetic_order": "none"}, "notes_on_the_results": {"notes": ["Those differ slightly, which adds to the error of any difference between the runs, and can by itself fail a check.", "The field's k-mesh was a little too coarse. So HSE06's response is corrected by two thirds of the change that r²SCAN shows from that mesh to a converged one, since HSE06's electronic permittivity changed by about that share in our tests. Uncorrected, the mean electronic permittivity is 2.70."]}, "run_times": {"this_property": ["HSE06 single point (10 atoms, 24 k-points): 7 s on 16 vCPUs (Intel Xeon).", "HSE06 DFPT permittivity and Born charges with their ground state (10 atoms, 24 k-points): 16 min on 16 vCPUs (Intel Xeon).", "r²SCAN DFPT permittivity and Born charges with their ground state (10 atoms, 24 k-points): 78 s on 4 vCPUs (Intel Xeon).", "r²SCAN DFPT permittivity and Born charges with their ground state (10 atoms, 80 k-points, further k-points of its own for the field's response): 20 s on 16 vCPUs (AMD EPYC).", "Together these used 4.5 vCPU-hours."]}}